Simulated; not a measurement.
{"material": "amorphous In₃₈Zn₃₆Ga₂₆ oxide", "nominal_atomic_percent": {"Ga": 11.21, "In": 16.38, "O": 56.9, "Zn": 15.52}, "how_its_cells_were_made": "The learned potential PET-MAD-S 1.6 cooled 6 melts of about 102 atoms (starting temperature 3100 to 3500 K) at 68 to 77 K/ps, with its pressure corrected to DFT's, to 45% of their starting temperature, and then to 300 K in a few ps. VASP, in r²SCAN+rVV10 without spin, then relaxed each glass's atoms and volume at 0 K. Springs kept the hot anions from pairing. So fast a quench leaves more disorder than a real glass has, and the composition may really crystallise or unmix.", "cell": "Number 4 of 6. One cell's values scatter about the glass's.", "atoms_in_the_cell": {"Ga": 11, "In": 17, "O": 58, "Zn": 16}, "structure": {"method": "A learned potential's quench, last relaxed in r²SCAN+rVV10 by our DFT code.", "cubic_cell_side_angstrom": 10.861, "positions_angstrom": {"Ga": [[4.21, 9.72, 8.18], [9.43, 10.39, 5.72], [6.3, 9.95, 4.47], [8.09, 5.71, 1.15], [9.34, 1.35, 8.2], [0.6, 3.98, 8.12], [3.38, 3.52, 6.22], [8.14, 8.49, 0.28], [3.7, 0.26, 5.44], [8.46, 6.66, 8.55], [9.78, 10.83, 0.22]], "In": [[3.63, 7.88, 4.8], [8.92, 3.97, 6.55], [10.73, 9.06, 8.41], [6.23, 2.52, 4.39], [5.11, 8.58, 1.82], [9.43, 2.01, 3.52], [2.45, 3.13, 3.35], [3.1, 5.93, 1.43], [2.14, 1.05, 8.58], [2.55, 6.75, 7.89], [2.3, 8.97, 10.84], [5.88, 3.48, 1.4], [0.18, 5.86, 10.45], [4.03, 0.72, 2.09], [5.62, 7.1, 9.77], [3.58, 3.94, 9.45], [9.38, 3.06, 0.19]], "O": [[0.68, 10.39, 0.32], [7.23, 7.98, 8.12], [8.19, 3.1, 4.87], [10.13, 8.83, 6.4], [8.12, 10.32, 4.43], [8.48, 0.08, 7.18], [5.53, 5.15, 9.03], [0.24, 3.25, 4.07], [10.3, 2.55, 7.19], [7.51, 3.96, 0.12], [0.1, 6.39, 3.89], [5.29, 3.34, 6.11], [6.32, 8.78, 0.11], [5.57, 0.75, 5.35], [1.75, 8.37, 8.91], [9.81, 4.93, 1.23], [3.57, 4.99, 7.42], [7.66, 2.57, 7.92], [4.23, 4.4, 0.53], [8.94, 7.46, 1.65], [3.1, 10.68, 7.1], [2.87, 9.89, 4.33], [4.6, 2.7, 2.99], [3.42, 10.48, 9.72], [2.8, 1.88, 5.17], [5.52, 1.41, 0.69], [8.99, 1.29, 10.02], [10.16, 7.05, 8.95], [1.93, 2.88, 7.36], [3.96, 7.38, 0.17], [10.18, 4.16, 9.47], [1.98, 2.4, 10.15], [10.72, 9.11, 3.43], [10.8, 5.09, 6.75], [6.71, 8.25, 3.38], [4.43, 2.24, 8.59], [7.76, 6.63, 10.36], [4.44, 7.89, 8.11], [0.19, 0.26, 8.3], [9.05, 9.44, 9.8], [1.25, 7.17, 0.85], [7.75, 5.35, 7.5], [5.82, 10.7, 8.36], [2.04, 1.22, 2.5], [10.61, 0.66, 4.8], [6.74, 5.29, 2.33], [1.74, 4.48, 1.92], [3.37, 9.69, 1.59], [7.46, 2.16, 2.58], [5.43, 6.4, 5.51], [1.77, 5.22, 9.23], [2.76, 4.58, 4.81], [5.67, 10.53, 2.81], [10.2, 1.66, 1.52], [1.99, 7.28, 5.91], [5.12, 9.13, 5.66], [8.47, 10.14, 1.38], [4.14, 7.01, 2.98]], "Zn": [[7.54, 9.87, 8.51], [0.04, 4.77, 2.84], [0.78, 2.08, 5.75], [5.55, 5.11, 7.0], [8.64, 8.97, 3.06], [6.04, 7.77, 6.68], [1.25, 1.44, 0.74], [7.04, 0.52, 1.63], [1.13, 5.41, 5.3], [6.11, 6.4, 3.73], [7.06, 3.97, 9.08], [0.29, 7.97, 5.06], [0.05, 7.57, 2.28], [5.0, 0.88, 9.85], [5.96, 1.7, 7.32], [1.18, 10.55, 3.52]]}}, "density": {"method": "The volume that VASP's r²SCAN+rVV10 gave after the learned potential's quench.", "known_error": "It was 4% from the measured density (root mean square) in 45 oxide glasses and dense films.", "g_per_cm3": 6.08}, "thermal_conductivity": {"method": "Calculated by the harmonic theory of Allen and Feldman, in r²SCAN+rVV10 without spin, by our plane-wave PAW DFT code. That relaxed the cell's atoms again at its volume, to 0.003 eV/Å, and found its force constants by perturbation theory, at 500 eV and Γ. They were interpolated to 4×4×4 wavevectors, with the long-ranged forces of the Born charges. A mode's diffusivity sums its couplings to the others by the heat flux, and we gave that sum's delta function a Gaussian's standard deviation of 0.97 meV, which is four spacings of the lower half of the modes. The modes have Bose–Einstein statistics, and the structure is frozen at every temperature. Anharmonicity, the long free paths of sound waves, any electrons' heat and a film's interfaces are left out.", "known_error": "It usually reads low, and it failed its check on films. For about 55 bulk oxide glasses at room temperature, it gave a median 0.8 of the measured value, and 0.65 to 1.1 for eight in ten. About a quarter of those were measured as diffusivities, which we multiplied by our own heat capacities. For 19 oxide and nitride films the median was 0.8 too, but that range was 0.5 to 1.6, and it predicted the changes between one laboratory's films no better than assuming none. In–Zn and In–Ga–Zn oxides read 0.45 to 0.75, and no oxide of Hf or Zr could be checked. Other temperatures are nearly unchecked, and the cold values can be much lower still, as Si₃N₄'s was at 100 K.", "at_300_k_w_per_m_k": 0.774, "along_x_y_and_z_at_300_k_w_per_m_k": [0.74, 0.817, 0.765], "by_temperature_w_per_m_k": {"100 K": 0.446, "150 K": 0.579, "200 K": 0.67, "250 K": 0.732, "300 K": 0.774, "400 K": 0.826, "500 K": 0.853, "600 K": 0.87}}, "dielectric_response": {"method": "Perturbation theory in r²SCAN+rVV10 by our DFT code, on a shifted 2×2×2 mesh, with the ions' part from the harmonic modes at Γ. One soft mode can dominate that part in a cell.", "known_error": "These weren't themselves checked against measurements. In 356 oxide cells both constants were a median 2% above those of a method in VASP, whose static constant erred by about 25% against measured oxides. That one was 1.6 to 1.8 times too high for five of nine films with much La or Zr, and only 0.4 to 0.6 of the four highest measured constants, those of Nb₂O₅, SrTa₂O₆, LaLuO₃ and a bismuth borate.", "electronic_dielectric_constant": 4.2, "static_dielectric_constant": 13.2, "mean_born_charges_e": {"Ga": 2.95, "In": 3.21, "O": -2.08, "Zn": 2.12}}, "run_times": ["r²SCAN+rVV10 relaxation, perturbation theory with a field and Allen–Feldman sums in our DFT code (102 atoms): 650 s on 16 vCPUs (AMD EPYC)."]}